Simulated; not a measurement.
{"formula": "Mg2Ni3Ga", "space_group": "R-3m", "property": "electric field gradients and quadrupole couplings", "method": {"name": "r²SCAN", "program": "our DFT code", "known_error": "In our tests on 74 crystals, 83 quadrupole couplings of various elements lay typically 10% from the measured ones, and within 25% four times in five, though small ones can be far off."}, "notes": ["The gradients are for atoms at rest. Vzz is the tensor's principal value of largest size. A coupling is the size of eQVzz/h, for the isotope's tabulated quadrupole moment Q (Stone, IAEA, INDC(NDS)-0833, 2021).", "The gradient at Ni is less sure than the known error says. In our repeats of gradients over 0.3 × 10²¹ V/m² that passed our other checks, our DFT code's and VASP's sizes differed by over a quarter at 17 of 48 sites of Ni and 12 of 44 of Ir, against 4% of all others."], "caution": "Some of these results are doubtful; see the notes after them.", "structure": {"cell": {"a": 4.971, "c": 11.385}, "sites": [["Mg", "6c", 0, 0, 0.3766], ["Ni", "9d", 0.5, 0, 0.5], ["Ga", "3a", 0, 0, 0]], "relaxed_in": "r²SCAN", "starting_structure": "a calculated one from the Open Quantum Materials Database"}, "values": {"sites": {"Mg": {"Vzz_1e21_V_per_m2": -0.47, "asymmetry": 0.0, "isotope": "25Mg", "quadrupole_coupling_size_MHz": 2.25, "highest_NQR_line_MHz": 0.675}, "Ni": {"Vzz_1e21_V_per_m2": -4.75, "asymmetry": 0.39, "isotope": "61Ni", "quadrupole_coupling_size_MHz": 18.6, "highest_NQR_line_MHz": 9.55}, "Ga": {"Vzz_1e21_V_per_m2": -11.0, "asymmetry": 0.0, "Vzz_axis": "along c", "isotope": "69Ga", "quadrupole_coupling_size_MHz": 45.6, "highest_NQR_line_MHz": 22.8}}}, "ground_state": {"method": "r²SCAN", "program": "our DFT code", "energy_above_hull_meV_per_atom": 0, "magnetic_order": "none"}, "notes_on_the_results": {"notes": ["By Löwdin's projections, Ga's p orbital along the axis of Vzz holds 1.05 electrons, and the two across it 1.01 each on average. These counts move charge from anions to cations, so they compare only between sites with like neighbours, and to about 0.03 electron. In our tests an imbalance of under 0.2 electron followed the gradient poorly.", "At Mg and Ni, a coarser mesh of k-points may change the gradient by up to a quarter, or by 0.04 × 10²¹ V/m² where it is small."]}, "run_times": {"this_property": ["Our DFT code, r²SCAN single point with electric field gradients (6 atoms, 17×17×17 k-mesh): 12 s on 16 vCPUs (AMD EPYC).", "Our DFT code, r²SCAN single point with electric field gradients (6 atoms, 2,646 k-points): 27 s on 4 vCPUs (AMD EPYC).", "Our DFT code, r²SCAN single point (6 atoms, 11×11×11 k-mesh): 18 s on 4 vCPUs (AMD EPYC).", "Together these used 6.2 vCPU-minutes."]}}